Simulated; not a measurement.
{"formula": "Cs2ReI2Br4", "space_group": "I4/mmm", "property": "band gap", "method": {"name": "HSE06, without phonons or spin–orbit coupling", "program": "dft", "known_error": "In our one test on a magnet of a 4d or 5d metal HSE06's gap was about 2 eV wider than the measured one, and in 44 magnetic insulators of 3d metals it missed by 0.7 eV on average."}, "notes": ["Whether the gap is direct is judged in the zone of the magnetic cell, which is twice as large as the crystal's primitive cell and folds its bands.", "Excitations within a partly filled d shell can absorb light far below this gap.", "Spin–orbit coupling, which is left out, may change this gap.", "The remaining notes are on the crystal's structure and ground state.", "The magnetic orders were compared without spin–orbit coupling, which is strong on Re, and can change which is lowest.", "r²SCAN+rVV10 can choose the wrong magnetic order, or give one to a crystal that really has none."], "structure": {"cell": {"a": 7.832, "c": 10.594}, "sites": [["Cs", "4d", 0, 0.5, 0.25], ["Re", "2a", 0, 0, 0], ["I", "4e", 0, 0, 0.2579], ["Br", "8h", 0.228, 0.228, 0]], "relaxed_in": "r²SCAN+rVV10", "starting_structure": "a calculated one, made by putting other elements into a structure from the Materials Project or the Crystallography Open Database and relaxing it with the learned potential PET-OMat"}, "values": {"band_gap_eV": 2.67, "gap_type": "direct", "least_direct_gap_eV": 2.67, "band_gap_with_spin_orbit_eV": null}, "ground_state": {"method": "r²SCAN+rVV10", "program": "dft", "energy_above_hull_meV_per_atom": 8, "band_gap_eV": 1.83, "band_gap_with_spin_orbit_eV": 1.45, "magnetic_order": "antiferromagnetic"}, "notes_on_the_results": {"notes": ["HSE06 with spin–orbit coupling isn't set up here for magnets. The change that the coupling makes in r²SCAN+rVV10 would leave a gap of 2.29 eV, but what it does to this partly filled shell there needn't hold in HSE06."]}, "run_times": {"this_property": ["HSE06 single point with band energies (18 atoms, 18 k-points, bands at 6 k-points, spin-polarised): 23 s on 32 vCPUs (AMD EPYC)."]}}